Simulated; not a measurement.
{"formula": "C12H12CuN4O4", "space_group": "C2/c", "property": "orbital make-up of the electronic states", "method": {"name": "r²SCAN+rVV10, with Löwdin's projections of the states", "program": "our DFT code", "known_error": "In our tests on 61 crystals, our DFT code and VASP agreed within 0.05 eV on a centre and 1 point on a share nine times in ten, but another choice of orbitals often changes a share by 10 to 60% of itself, and typically moves a centre by 0.1 eV, or by 0.3 for an early metal's d and 0.7 for a metal's p."}, "notes": ["Our DFT code projects the states on free atoms' orbitals, made orthogonal by Löwdin's method, and our own script averages over energy, so counts and shares are approximate.", "A shell's centre is the mean energy of the middle 80% of its filled states, over all its element's atoms, and its marks are the means around their 10% and 90% points. Its count includes its share of the bonds, so a formally empty shell has one too.", "Energies are from the valence-band top, and states are counted down to −12 eV. A shell may have gaps between its marks, so its centre is a mean and needn't be a level. Weight in a distant band can pull a mark far out, and the centre too.", "The shares of the highest filled and the lowest empty state are means over any states that are degenerate with them. Those within 0.3 eV can differ, since a flatter band nearby can outweigh that state.", "The rest of the states lies in shells that aren't named, such as most elements' outer s, or in no orbital, as between the atoms. Most metals' empty p shells aren't projected on, so their neighbours' counts and shares take in part of that weight.", "The remaining notes are on the crystal's structure and ground state.", "r²SCAN binds monovalent Cu in oxides too weakly against divalent Cu and the metal, by about 0.1 eV for each Cu atom in our test against measurement. So it makes Cu₂O unstable against CuO and Cu, though the real one is stable.", "Without a U, the gap in r²SCAN+rVV10 of a compound with moments on an open d shell can be several times too narrow.", "r²SCAN+rVV10 can choose the wrong magnetic order, or give one to a crystal that really has none."], "caution": "Some of these results are doubtful; see the notes after them.", "structure": {"cell": {"a": 13.55, "b": 10.87, "c": 8.394, "beta": 93.74}, "sites": [["Cu", "4e", 0, 0.1727, 0.25], ["C", "8f", 0.0492, 0.3481, 0.0086], ["C", "8f", 0.0473, 0.0245, 0.5479], ["C", "8f", 0.1048, 0.4209, 0.9146], ["C", "8f", 0.1829, 0.311, 0.1901], ["C", "8f", 0.2041, 0.441, 0.9635], ["C", "8f", 0.2432, 0.3871, 0.1012], ["O", "8f", 0.0807, 0.0377, 0.1661], ["O", "8f", 0.0848, 0.1221, 0.502], ["N", "8f", 0.0862, 0.2939, 0.1442], ["N", "8f", 0.2208, 0.2553, 0.3234], ["H", "8f", 0.0282, 0.3303, 0.5225], ["H", "8f", 0.072, 0.4625, 0.8066], ["H", "8f", 0.1821, 0.1907, 0.3798], ["H", "8f", 0.1803, 0.0996, 0.8564], ["H", "8f", 0.2074, 0.2306, 0.6424], ["H", "8f", 0.251, 0.4963, 0.8925]], "relaxed_in": "r²SCAN+rVV10", "starting_structure": "a measured one from the Crystallography Open Database"}, "values": {"filled_shells": {"Cu 3d": {"electrons_per_atom": 9.3, "centre_eV": -2.22, "lower_mark_eV": -4.5, "upper_mark_eV": -0.7}, "C 2p": {"electrons_per_atom": 2.6, "centre_eV": -5.76, "lower_mark_eV": -10.6, "upper_mark_eV": -1.8}, "O 2p": {"electrons_per_atom": 4.7, "centre_eV": -4.27, "lower_mark_eV": -8.2, "upper_mark_eV": -1.4}, "N 2p": {"electrons_per_atom": 3.9, "centre_eV": -5.58, "lower_mark_eV": -10.4, "upper_mark_eV": -1.0}, "H 1s": {"electrons_per_atom": 0.6, "centre_eV": -6.96, "lower_mark_eV": -10.7, "upper_mark_eV": -4.0}}, "shares_within_0.3_eV_of_the_valence_band_top_percent": {"C 2p": 30, "N 2p": 26, "Cu 3d": 21, "O 2p": 19, "the rest": 3}, "shares_within_0.3_eV_of_the_conduction_band_bottom_percent": {"Cu 3d": 60, "O 2p": 16, "N 2p": 12, "C 2p": 2, "H 1s": 1, "the rest": 8}, "shares_of_the_highest_filled_state_percent": {"Cu 3d": 50, "O 2p": 43, "N 2p": 2, "C 2p": 1, "the rest": 4}, "shares_of_the_lowest_empty_state_percent": {"Cu 3d": 62, "N 2p": 13, "O 2p": 13, "C 2p": 3, "H 1s": 1, "the rest": 9}, "other_spins_edge_below_the_valence_band_top_eV": 0.12, "other_spins_edge_above_the_conduction_band_bottom_eV": 1.32, "top_and_bottom_have_opposite_spins": false}, "ground_state": {"method": "r²SCAN+rVV10", "program": "our DFT code", "energy_above_hull_meV_per_atom": 189, "magnetic_order": "ferromagnetic", "kind_of_order_is_decided_in_this_method": false}, "notes_on_the_results": {"notes": ["What a shell has below the lowest energy that is counted, as in the 2s bands of N, O and F, is left out, so its count can be short. That limit may run through a band here, so the marks and centres of C 2p, N 2p and H 1s may depend on it.", "The remaining notes are on the crystal's structure and ground state.", "Its volume ends 6% smaller than in the measured structure from which it began. The calculation leaves out thermal and zero-point expansion.", "The magnetic order is undecided, since the lowest states are too close to rank with confidence."]}, "run_times": {"this_property": ["Our DFT code, r²SCAN+rVV10 single point with density of states (66 atoms, 3×3×3 k-mesh, 7×7×7 k-mesh for the density of states, spin-polarised): 3.5 min on 16 vCPUs (AMD EPYC)."]}}